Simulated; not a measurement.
{"formula": "AgTe", "space_group": "Pnma", "property": "each d shell's own U and V, and the gap and moments with them", "method": {"name": "linear response for U and V in r²SCAN, starting from the crystal as relaxed in r²SCAN+rVV10", "program": "dft", "settings": {"element": "Ag"}, "run_in": "r²SCAN+U+V", "as_run": ["Linear response in the DFT code, in r²SCAN, gives this crystal no U. Ag has a full d shell, with every orbital at least 98% filled, and a full shell barely responds to a shift of its levels, so that a U from it would mean nothing."], "in_general": "U, the repulsion within a d shell, and V, that with the ligands' p shells, come from their occupations' response to shifted levels, self-consistently in r²SCAN, on the ground state's structure and magnetic order. A U belongs to its functional and orbitals, here the 2+ ions'. Gaps missed measured ones by 0.4 eV on average in chlorides, bromides and chalcogenides, and 1 in oxides. MnF₂'s is over 3 eV too narrow. The DFT code calculates the states, their responses and each U and V. Our own scripts take means, gaps and orbitals' shares from its outputs, and the middle of any V that it gives only as a range."}, "structure": {"cell": {"a": 19.889, "b": 8.942, "c": 4.656}, "sites": [["Ag", "4c", 0.0579, 0.25, 0.2106], ["Ag", "4c", 0.3457, 0.25, 0.2152], ["Ag", "8d", 0.0688, 0.0039, 0.6088], ["Te", "4c", 0.2402, 0.25, 0.8106], ["Te", "4c", 0.4747, 0.25, 0.7989], ["Te", "8d", 0.1586, 0.0227, 0.069]], "relaxed_in": "r²SCAN+rVV10", "starting_structure": "a measured one from the Crystallography Open Database"}, "values": {"mean_U_by_linear_response_in_r²SCAN_in_eV": null, "mean_V_to_the_ligands_by_linear_response_in_r²SCAN_in_eV": null, "band_gap_by_r²SCAN+U+V_in_eV": null, "band_gap_by_r²SCAN+U_with_its_own_U_and_no_V_in_eV": null, "largest_moment_of_an_atom_by_r²SCAN+U+V_in_μB": null}, "notes_on_the_results": {"notes": ["Linear response in the DFT code, in r²SCAN, gives this crystal no U. Ag has a full d shell, with every orbital at least 98% filled, and a full shell barely responds to a shift of its levels, so that a U from it would mean nothing."]}, "run_times": {"this_calculation": ["r²SCAN+U+V ground state (32 atoms, 4 k-points): 12 s on 60 vCPUs (AMD EPYC)."]}}